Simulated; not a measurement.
{"property": "adsorption energy", "adsorbate": "CO2", "adsorbate_name": "carbon dioxide", "adsorbate_formula": "CO2", "surface": "bare Cu(111)", "series": ["Adsorption of oxidants on bare Cu(111), changing the oxidant", "Adsorption of CO2 on the close-packed faces of bare metals, changing the metal", "Adsorption of CO2 on the metals, nitrides and oxides that meet in selective deposition, changing the surface"], "definition": "The energy of the slab with one adsorbate, less those of the relaxed clean slab and the free adsorbate, so that a negative one means binding. It has no zero-point, thermal or spin–orbit term.", "method": "Plane-wave PAW DFT, with a dipole correction and Gaussian smearing of 0.2 eV, extrapolated to none. r²SCAN+rVV10 relaxed the slabs at a cutoff of 570 eV with a shifted 2×2 mesh, and their energies are single points with a shifted 4×4 mesh. rev-vdW-DF2 and vdW-DF2 each relaxed the lowest structure and its references again, with no search of its own (so a looser form may be lower in it) and with the slab scaled to its own lattice, at 510 eV (570 for vdW-DF2). The free adsorbate is in a box, at Γ with 0.01 eV of smearing. The DFT code's cutoffs are the middle of a smooth edge, and its single points have its search for lower electronic states. The slab's runs have no spin.", "slab": "The slab was cut from the bulk crystal, with 4 atomic layers. The lowest 2 are held at the bulk's places. Its cell has 64 Cu, and one adsorbate on one side, which is 1.14 per nm².", "search": "The learned potential PET-MAD with D3 and another learned potential proposed poses from 208 starts and 24 further moves. DFT took a few steps in 10 trials, and went on to relax 4. The search was for the whole molecule, and didn't look for its reactions, whose products may lie much lower. Starts were put in contact, so a barrier may lie between the gas and a structure here.", "known_errors": "Against 16 measured energies of NH₃ and small organic molecules on Cu, Ag, Au and Pt, r²SCAN+rVV10 failed our check. It missed them by 0.22 eV on average (31% of their mean), always binding too strongly, and changes between like cases by 0.22 eV (42%). The other methods' errors in the energies were 11% in rev-vdW-DF2, 34% in vdW-DF2 and 55% in RPBE (4 cases). Against the RPA on its own structures, on Cu, Ru, Mo and TiN, r²SCAN+rVV10 bound molecules more strongly by 0.42 eV on average (44%, in 38 cases), and atoms and radicals by 0.45 eV (12%, in 17). rev-vdW-DF2 did so by 21% and 13%. In 70 random cases, two searches that were at least as thorough as this one differed by over 0.05 eV in five (by up to 1.2 eV, or about 50%), and in a sixth only one of them found a minimum with the molecule whole. So a lower structure is missed in a few per cent or more. In 25 cases, 1.3 to 2 times the area moved the energy by 0.02 eV on average (1%), and 0.19 at most. On ten metallic faces two more held layers moved CO's and O's energies by 0.06 eV on average (2%), and by 0.13 at most.", "adsorption_energy_eV": {"r²SCAN+rVV10": -0.22, "rev-vdW-DF2": -0.14, "vdW-DF2": -0.15}, "agreement": "The 3 functionals agree on the sign. They span 0.08 eV, or 36% of r²SCAN+rVV10's value.", "in_r²SCAN+rVV10": {"geometry": {"about": "A bond here is a distance within 0.4 Å of the sum of two covalent radii, or 0.3 Å with H.", "binding": "No atom of it is within bonding distance of the surface, and it has no ordinary hydrogen bond.", "pair_that_comes_nearest_to_a_bond_ang": {"adsorbate O to surface Cu": 3.1}, "height_of_its_lowest_C_over_the_outermost_Cu_ang": 3.1, "its_most_changed_bonds_free_and_adsorbed_ang": {"C–O": [[1.16, 1.162], [1.16, 1.162]]}, "largest_move_in_the_slab_but_for_H_ang": {"Cu": 0.01}, "shortest_distance_to_its_periodic_images_ang": 7.75}, "parts_of_the_energy_eV": {"straining_the_slab": 0.0, "straining_the_adsorbate": 0.0, "joining_the_two_in_those_shapes": -0.22}, "rVV10's_term_within_the_whole_eV": -0.14, "bader_charges_e": {"net_on_the_adsorbate's_atoms": -0.05}, "dipole_of_the_free_adsorbate_debye": 0.0, "work_function_clean_and_covered_eV": [4.93, 4.8], "d_band_centre_of_the_clean_site_from_the_fermi_level_eV": {"Cu": -2.61}, "vibrations": {"about": "Harmonic and unscaled. The slab is fixed. Modes against the surface are rough, and those under 100 cm⁻¹ aren't listed.", "free_per_cm": [2416, 1361, 668, 668], "adsorbed_per_cm": [2386, 1352, 648, 627], "change_of_zero_point_energy_on_adsorption_eV": 0.0}, "structure": {"about": "In Å, from the slab's nearest atom, with z along the outward normal.", "cell_ang": [[10.07, 0.0, 0.0], [-5.035, 8.721, 0.0], [0.0, 0.0, 23.0]], "adsorbate": ["O 0.04 0.08 3.10", "C 0.62 1.09 3.10", "O 1.20 2.09 3.10"], "nearest_atoms_of_the_slab": ["Cu 0.00 0.00 0.00", "Cu 1.26 2.18 0.00", "Cu -1.26 2.18 0.00", "Cu 2.52 0.00 0.00", "Cu -2.52 0.00 0.00", "Cu 1.26 -2.18 0.00", "Cu 0.00 4.36 0.00", "Cu 3.78 2.18 0.00", "Cu -1.26 -2.18 0.00", "Cu 2.52 4.36 0.00"]}}, "as_the_other_functionals_relaxed_it": {"rev-vdW-DF2": {"lattice_longer_by_percent": 1.3, "distance_from_its_O_to_Cu_ang": 3.33}, "vdW-DF2": {"lattice_longer_by_percent": 5.4, "distance_from_its_O_to_Cu_ang": 3.46}}, "orbital_levels_from_the_vacuum_eV": {"about": "An empty level within 1.2 eV of the vacuum is left out.", "r²SCAN+rVV10": {"free_adsorbate": {"highest_filled": -9.39}}}, "runs_below": "They are those on the slab with its adsorbate, and any that ran out of memory. The references' had like inputs, and are left out with their warnings. The first steps were stopped after six on purpose, which the DFT code can call a failure.", "run_times": ["relaxations with a learned potential, and not DFT (67 atoms): 9 s on one shared H100.", "search for poses with the learned potential PET-MAD-S 1.6.0 and D3 (67 atoms): 567 s on 16 vCPUs (AMD EPYC).", "r²SCAN+rVV10 first steps from several poses in the DFT code, 3 runs (67 atoms): 330 to 910 s each on 8 vCPUs (AMD EPYC).", "r²SCAN+rVV10 relaxation, 3 runs (67 atoms): 192 to 273 s each on 8 vCPUs (AMD EPYC).", "r²SCAN+rVV10 forces at displaced structures, for vibrations, in the DFT code (67 atoms): 957 s on 8 vCPUs (AMD EPYC).", "r²SCAN+rVV10 single point (67 atoms): 543 s on 8 vCPUs (AMD EPYC).", "rev-vdW-DF2 relaxation (67 atoms): 246 s on 8 vCPUs (AMD EPYC).", "rev-vdW-DF2 single point (67 atoms): 214 s on 8 vCPUs (AMD EPYC).", "vdW-DF2 relaxation (67 atoms): 434 s on 8 vCPUs (AMD EPYC).", "vdW-DF2 single point (67 atoms): 92 s on 16 vCPUs (AMD EPYC)."]}